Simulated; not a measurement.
{"formula": "Ag2(HF)2(HF2)F2", "space_group": "C2/c", "property": "Bader charges", "method": {"name": "r²SCAN, with Bader's analysis of the density", "program": "our DFT code", "known_error": "In our tests on over 100 crystals, our DFT code's and VASP's mean charges of an element differed by 0.01 e in the median, and by about 0.3 e at most, in perchlorates, where our DFT code's match a calculation with all the electrons."}, "notes": ["Sites are numbered by element in the order of the structure's list, and are given only where an element's atoms differ by 0.05 e or more.", "A Bader charge is not an oxidation state: in a salt it's usually smaller, and in an alloy it also counts how the atoms share the space.", "Our own script averages the atoms' charges, and gives any maximum of the density on a bond between two like atoms of a non-metal or metalloid to those atoms.", "The remaining notes are on the crystal's structure and ground state.", "r²SCAN can choose the wrong magnetic order, or give one to a crystal that really has none."], "caution": "The crystal's structure or ground state is in some doubt; see the notes after the results.", "values": {"mean_charges_e": {"Ag": 1.09, "H": 0.74, "F": -0.73}, "charges_of_unlike_sites_e": {"F1": -0.74, "F2": -0.7, "F3": -0.76}, "mean_basin_volumes_Å3": {"Ag": 18.5, "H": 0.9, "F": 16.6}}, "structure": {"cell": {"a": 10.46, "b": 6.707, "c": 10.281, "beta": 116.65}, "sites": [["Ag", "8f", 0.0685, 0.245, 0.0061], ["H", "4e", 0, 0.5003, 0.25], ["H", "8f", 0.168, 0.0738, 0.7646], ["F", "8f", -0.0157, 0.5016, 0.3523], ["F", "8f", 0.109, 0.0362, 0.628], ["F", "8f", 0.2095, 0.11, 0.8735]], "relaxed_in": "r²SCAN", "starting_structure": "a calculated one from the Alexandria database"}, "ground_state": {"method": "r²SCAN", "program": "our DFT code", "energy_above_hull_meV_per_atom": 43, "magnetic_order": "ferromagnetic", "kind_of_order_is_decided_in_this_method": false}, "notes_on_the_results": {"notes": ["The basins leave out 14% of the cell, where the density is under 0.001 electrons per bohr³.", "The remaining notes are on the crystal's structure and ground state.", "The magnetic order is undecided, since the lowest states are too close to rank with confidence.", "Without a U, the gap in r²SCAN of a compound with moments on an open d shell can be several times too narrow."]}, "run_times": {"this_property": ["Our DFT code, r²SCAN single point with Bader charges (22 atoms, 144 k-points, spin-polarised): 63 s on 16 vCPUs (Intel Xeon)."]}}